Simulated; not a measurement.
{"formula": "FeCo6Ga5", "space_group": "Cmmm", "property": "orbital make-up of the electronic states", "method": {"name": "r²SCAN, with Löwdin's projections of the states", "program": "our DFT code", "known_error": "In our tests on 61 crystals, our DFT code and VASP agreed within 0.05 eV on a centre and 1 point on a share nine times in ten, but another choice of orbitals often changes a share by 10 to 60% of itself, and typically moves a centre by 0.1 eV, or by 0.3 for an early metal's d and 0.7 for a metal's p."}, "notes": ["Our DFT code projects the states on free atoms' orbitals, made orthogonal by Löwdin's method, and our own script averages over energy, so counts and shares are approximate.", "A shell's centre is the mean energy of the middle 80% of its filled states, over all its element's atoms, and its marks are the means around their 10% and 90% points. Its count includes its share of the bonds, so a formally empty shell has one too.", "Energies are from the Fermi level, and states are counted down to −12 eV, or −17 for Ga 4s and Ga 4p. A shell may have gaps between its marks, so its centre is a mean and needn't be a level. Weight in a distant band can pull a mark far out, and the centre too.", "Densities of states are of both spins, and are converged to about 5%, except beside narrow peaks and in dips. Those at the Fermi level are averaged over about 0.1 eV, so beside a steep edge they take in its tail.", "The rest of the states lies in shells that aren't named, such as most elements' outer s, or in no orbital, as between the atoms. Most metals' empty p shells aren't projected on, so their neighbours' counts and shares take in part of that weight.", "The remaining notes are on the crystal's structure and ground state.", "r²SCAN puts the magnetic metals Cr, Fe and Co too low in energy beside many of their compounds, so one that has been made can seem unstable, most of all where that element is among its competing phases.", "r²SCAN can give a metal moments that are too large, or that the real one lacks, and can choose the wrong order."], "structure": {"cell": {"a": 4.075, "b": 12.253, "c": 5.594}, "sites": [["Fe", "2a", 0, 0, 0], ["Co", "4l", 0, 0.5, 0.2505], ["Co", "8n", 0, 0.1659, 0.2497], ["Ga", "2d", 0, 0, 0.5], ["Ga", "4i", 0, 0.3359, 0], ["Ga", "4j", 0, 0.3322, 0.5]], "relaxed_in": "r²SCAN", "starting_structure": "a calculated one from the Alexandria database"}, "values": {"filled_shells": {"Fe 3d": {"electrons_per_atom": 6.6, "centre_eV": -3.38, "lower_mark_eV": -5.0, "upper_mark_eV": -1.6}, "Co 3d": {"electrons_per_atom": 8.0, "centre_eV": -1.93, "lower_mark_eV": -4.0, "upper_mark_eV": -0.7}, "Ga 4s": {"electrons_per_atom": 1.1, "centre_eV": -7.74, "lower_mark_eV": -10.7, "upper_mark_eV": -4.1}, "Ga 4p": {"electrons_per_atom": 2.5, "centre_eV": -4.48, "lower_mark_eV": -8.9, "upper_mark_eV": -1.5}}, "states_at_the_fermi_level_per_eV_per_atom": 0.31, "mean_states_per_eV_per_atom_in_ranges_from_the_fermi_level": {"−1.5 to 0 eV": 1.26, "−0.3 to 0 eV": 0.38, "0 to 0.3 eV": 0.33, "0 to 1.5 eV": 0.52}, "shares_at_the_fermi_level_percent": {"Co 3d": 66, "Ga 4p": 17, "Fe 3d": 6, "Ga 4s": 2, "the rest": 9}, "states_at_the_fermi_level_per_eV_per_atom_of_its_element": {"Fe 3d": 0.21, "Co 3d": 0.41, "Ga 4s": 0.016, "Ga 4p": 0.13}}, "ground_state": {"method": "r²SCAN", "program": "our DFT code", "energy_above_hull_meV_per_atom": 20, "magnetic_order": "antiferromagnetic"}, "notes_on_the_results": {"notes": ["Within 1.5 eV of the Fermi level the density of states, per eV and atom and averaged over about 0.1 eV, is highest (2.27) at −1.35 eV. It stays above half of that from −2.38 to −0.63 eV. Within 1.5 eV of the Fermi level it is lowest (0.28) at +0.80 eV."]}, "run_times": {"this_property": ["Our DFT code, r²SCAN single point with density of states (24 atoms, 324 k-points, 1,734-point k-mesh for the density of states, spin-polarised): 8.9 min on 16 vCPUs (AMD EPYC)."]}}